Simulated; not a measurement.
{"formula": "La2Pt6SnSi", "space_group": "Pmmn", "property": "plasma frequency and Fermi velocity", "method": {"name": "r²SCAN", "program": "The DFT code and BoltzTraP2 26.3.1", "known_error": "In our tests on 28 metals, its plasma frequencies missed the measured ones by 13% in the median and were mostly too high, most of all in the magnets Fe and FeSn, at 1.7 and 2.6 times the measured."}, "notes": ["BoltzTraP2 interpolated the bands from 1536 irreducible k-points. The sums over the Fermi surface are at 300 K, without spin–orbit coupling. The plasma frequency is Drude's, unscreened. All electrons are taken to have one mean free path λ, which isn't calculated. Correlations that make electrons heavier are left out."], "structure": {"origin_choice": 2, "cell": {"a": 5.585, "b": 8.699, "c": 8.588}, "sites": [["La", "4e", 0.25, 0.0027, 0.2297], ["Pt", "4e", 0.25, 0.5025, 0.6034], ["Pt", "4f", 0.0016, 0.25, 0.5], ["Pt", "4f", 0.5075, 0.25, 0.0353], ["Sn", "2a", 0.25, 0.25, 0.7799], ["Si", "2b", 0.25, 0.75, 0.7361]], "relaxed_in": "r²SCAN", "starting_structure": "a calculated one from the Alexandria database"}, "values": {"plasma_frequency_eV": 3.65, "rms_fermi_velocity_1e5_m_per_s": 4.55, "resistivity_times_mean_free_path_1e-16_ohm_m2": 18.5, "lowest_plasma_frequency_eV": 3.2, "highest_plasma_frequency_eV": 4.09, "resistivity_times_mean_free_path_along_best_axis_1e-16_ohm_m2": 15.4, "resistivity_times_mean_free_path_along_worst_axis_1e-16_ohm_m2": 21.8}, "ground_state": {"method": "r²SCAN", "program": "dft", "energy_above_hull_meV_per_atom": 57, "magnetic_order": "none"}, "notes_on_the_results": {"notes": ["The plasma frequency is 4.09 eV along c, 3.59 along a and 3.20 along b, with a root mean square of 3.65. On their own k-mesh, these sums have 0.51 states per eV and atom at the Fermi level.", "The resistivity times λ is 15.4 × 10⁻¹⁶ Ω m² along c, 19.4 along a and 21.8 along b, with a harmonic mean of 18.5."]}, "run_times": {"this_property": ["r²SCAN single point with band energies, 11 runs (20 atoms, 120 k-points): from 35 s (bands at 100 k-points) to 2.2 min (bands at 512 k-points) on 16 vCPUs (Intel Xeon), summing to 16 min.", "BoltzTraP2, band interpolation and Boltzmann transport, 5 runs (20 atoms): from 4 s (9 bands, 48 irreducible k-points) to 19 s (12 bands, 1,536 irreducible k-points) on 4 vCPUs (AMD EPYC), summing to 42 s.", "Together these used 4.4 vCPU-hours."]}}